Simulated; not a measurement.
{"formula": "K2AgSrCl5", "space_group": "Cmc2_1", "property": "band gap", "method": {"name": "HSE06, without phonons or spin–orbit coupling, but for the values that name the coupling", "program": "dft"}, "structure": {"cell": {"a": 4.28, "b": 17.983, "c": 12.87}, "sites": [["K", "4a", 0, 0.1083, 0], ["K", "4a", 0, 0.1236, 0.3797], ["Ag", "4a", 0, 0.4805, 0.2235], ["Sr", "4a", 0, 0.206, 0.6781], ["Cl", "4a", 0, 0.0509, 0.6268], ["Cl", "4a", 0, 0.2869, 0.0271], ["Cl", "4a", 0, 0.305, 0.3272], ["Cl", "4a", 0, 0.3643, 0.6857], ["Cl", "4a", 0, 0.499, 0.9148]], "relaxed_in": "r²SCAN+rVV10", "starting_structure": "a calculated one from the Alexandria database"}, "values": {"band_gap_eV": 4.55, "gap_type": "direct", "valence_top_at": "Γ", "conduction_bottom_at": "Γ", "least_direct_gap_eV": 4.55, "band_gap_with_spin_orbit_eV": 4.49}, "ground_state": {"method": "r²SCAN+rVV10", "program": "dft", "energy_above_hull_meV_per_atom": 27, "band_gap_eV": 3.53, "magnetic_order": "none"}, "notes_on_the_results": {"notes": ["The gap with spin–orbit coupling is HSE06's, less the 0.06 eV that the coupling takes from the gap in r²SCAN on this structure."], "on_the_method": {"known_error": "In our tests on ten ionic halides to which it gave 4 to 6 eV, HSE06 was 1.1 to 2.6 eV narrower than the measured band gap."}}, "run_times": {"this_property": ["HSE06 single point with band energies (18 atoms, 12 k-points, bands at 3 k-points): 46 s on 16 vCPUs (Intel Xeon).", "r²SCAN single point, 2 runs (18 atoms): 16 s (20 k-points) and 48 s (96 k-points) on 4 vCPUs (Intel Xeon).", "r²SCAN single point with band energies (18 atoms, 20 k-points, bands at 48 k-points): 20 s on 16 vCPUs (Intel Xeon).", "r²SCAN single point with band energies (18 atoms, 20 k-points, bands at 4 k-points): 10 s on 4 vCPUs (AMD EPYC).", "r²SCAN+SOC single point with band energies (18 atoms, 20 k-points, with a search for the band edges over many further k-points): 2.8 min on 16 vCPUs (Intel Xeon).", "Together these used 67 vCPU-minutes.", "Of these, the runs added for a study of the band edges with spin–orbit coupling (methods run: r²SCAN, r²SCAN+SOC) used 55 vCPU-minutes.", "A calculation may also rest on runs that weren't added for it."]}}